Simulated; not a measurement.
{"material": "ZrO2 with Ge on 6.25% of the cation sites and Ce on 6.25% of the cation sites, stress-free", "wanted": "its permittivity, stiffness and piezoelectric constants", "series": ["Fluorite oxides with 2 Ge on cation sites and 2 Ce on cation sites, in a cell of 32 formula units, stress-free: the host changes", "ZrO2 with n Ge on cation sites and n Ce on cation sites, in a cell of 32 formula units, stress-free: the number n changes", "ZrO2 with 2 Ge on cation sites and 2 X on cation sites, in a cell of 32 formula units, stress-free: the element X changes"], "method": "Plane-wave PAW DFT in our DFT code, at 0 K, in a neutral periodic cell of 32 formula units, Zr28Ge2Ce2O64, with a smooth cutoff centred at 570 eV (510 in HSE06). Structures were searched with the learned potential PET-MAD, and relaxed on the forces of r²SCAN+rVV10. The cations are in one fixed quasi-random arrangement. The search for the tetragonal phase leans against forms in which Hf and Zr lose their eighth bond, so such a form can lie lower. The cell's edges are relaxed and its angles held, but for the monoclinic one. Values in r²SCAN, PBEsol, LDA and HSE06 are each relaxed again in that functional, on its own lattice. Gaps are between the last filled and the first empty level on four k-points that include Γ, after a search for lower electronic states. Optical permittivities and Born charges are by perturbation theory, on k-points that our DFT code refines. The ions' harmonic response, the stiffness and the Berry phases are by finite differences on the k-point (¼, ¼, ¼), and in HSE06 on those four points.", "definitions": "Permittivities are relative and at fixed strain, stiffnesses are at fixed field, and piezoelectric constants are the proper ones. All are those of one domain, with no part from moving walls, hopping defects or a change of phase. Axes 1, 2 and 3 are x, y and z, which lie along or near each cell's a, b and c. In the polar phase a is the long axis, and c points along the polarisation as counted from the fluorite structure. The tetragonal phase has a cell like the fluorite's, and its fourfold axis is that of its largest shift, which is usually a. d33f is along c, with the plane across it clamped. A mean is a third of the trace. The effective polar frequency is that at which one vibration with all the Born charges' strength would give the ions' part of the permittivity. The shifts are means along axis 3, for a field or a strain along it, and linearity is tested only there. Coordinations are Hoppe's effective ones.", "known_errors": ["Mean errors of r²SCAN+rVV10 against measurements at room temperature, with marks that were set beforehand: monoclinic and polar fluorites' static permittivity, 17% on 4 values (mark 25%); bulk yttria-stabilised zirconia's static permittivity, 21% on 4 values (mark 20%) and 44% on 1 change with doping, which misses; doped tetragonal and cubic films' static permittivity, 41% on 6 values (mark 25%), which misses; yttria-stabilised zirconia's optical permittivity, 9% on 1 value (mark 10%).", "For HfO2 and its alloys alone, the sizes were off by these amounts: static permittivity −31 to +145% (8 values).", "For ZrO2 and its alloys alone, the sizes were off by these amounts: static permittivity −11 to +27% (6 values); optical permittivity +9% (1 value).", "Laboratories differ by up to about half on these permittivities. Stiffnesses, piezoelectric constants, strained films and uncompensated vacancies weren't checked against measurements.", "Against denser k-meshes, in one or two doped cells, the semilocal permittivities, stiffnesses and e33 moved by 0.2% at most, and the shears' e by under 2%, but the one k-point splits tetragonal HfO2's two equal principal values by up to 6%.", "In 16 polar cells VASP, along our DFT code's patterns of shifts, differed on average by 2.9% in the ions' part of ε33, 3.7% in e33 and 0.6% in C33.", "In 3 doped hafnias, the standard deviation between two or three quasi-random arrangements was 0 to 2% in the monoclinic phase's mean static permittivity, 1 to 5% in the polar one's, 18 to 39% in the tetragonal one's and 7 to 43% in e33.", "In 5 doped zirconias, the standard deviation between two or three quasi-random arrangements was 0 to 1% in the monoclinic phase's mean static permittivity, 1 to 10% in the polar one's, 2 to 7% in the tetragonal one's and 3 to 32% in e33."], "doubts": ["Some of these results are doubtful; see the notes after them."], "phases": {"polar orthorhombic (Pca2₁)": {"mean_static_permittivity": {"r²SCAN+rVV10": 32.6, "PBEsol": 31.6, "LDA": 32.1, "HSE06": 34.2}, "static_permittivity_11_22_33": {"r²SCAN+rVV10": [22.2, 32.2, 43.6], "PBEsol": [23.3, 32.9, 38.6], "LDA": [22.2, 30.5, 43.6], "HSE06": [22.5, 33.1, 46.9]}, "mean_optical_permittivity": {"r²SCAN+rVV10": 5.12, "PBEsol": 5.62, "LDA": 5.6, "HSE06": 4.69}, "e33_C_per_m2": {"r²SCAN+rVV10": -2.79, "PBEsol": -2.15, "LDA": -3.02, "HSE06": -2.35}, "e31_C_per_m2": {"r²SCAN+rVV10": -1.63, "PBEsol": -1.55, "LDA": -0.62, "HSE06": -1.99}, "e32_C_per_m2": {"r²SCAN+rVV10": -2.91, "PBEsol": -2.24, "LDA": -2.62, "HSE06": -3.07}, "e15_C_per_m2": {"r²SCAN+rVV10": -0.46, "PBEsol": -0.34, "LDA": -0.18, "HSE06": -0.88}, "e24_C_per_m2": {"r²SCAN+rVV10": 1.41, "PBEsol": 1.26, "LDA": 1.36, "HSE06": 1.26}, "d33_pm_per_V": {"r²SCAN+rVV10": -7.4, "PBEsol": -4.4, "LDA": -8.6, "HSE06": -13.2}, "d31_pm_per_V": {"r²SCAN+rVV10": -0.1, "PBEsol": -1.9, "LDA": 5.0, "HSE06": 6.4}, "d32_pm_per_V": {"r²SCAN+rVV10": -8.7, "PBEsol": -4.9, "LDA": -7.2, "HSE06": -17.8}, "d15_pm_per_V": {"r²SCAN+rVV10": -13.0, "PBEsol": -7.2, "LDA": -3.7, "HSE06": -86.7}, "d24_pm_per_V": {"r²SCAN+rVV10": 27.9, "PBEsol": 21.9, "LDA": 22.7, "HSE06": 42.9}, "d33f_pm_per_V": {"r²SCAN+rVV10": -8.9, "PBEsol": -6.2, "LDA": -8.56, "HSE06": -12.76}, "C11_C22_C33_GPa": {"r²SCAN+rVV10": [289, 356, 369], "PBEsol": [286, 351, 361], "LDA": [329, 371, 372], "HSE06": [244, 361, 384]}, "C23_C13_C12_GPa": {"r²SCAN+rVV10": [125, 105, 115], "PBEsol": [129, 107, 117], "LDA": [134, 131, 142], "HSE06": [130, 85, 100]}, "C44_C55_C66_GPa": {"r²SCAN+rVV10": [64, 44, 85], "PBEsol": [64, 48, 86], "LDA": [66, 58, 95], "HSE06": [61, 17, 77]}, "Hill_bulk_and_shear_moduli_GPa": {"r²SCAN+rVV10": [184, 76], "PBEsol": [186, 78], "LDA": [207, 84], "HSE06": [170, 56]}, "gap_eV": {"r²SCAN+rVV10": 2.38, "PBEsol": 2.09, "LDA": 2.14, "HSE06": 4.12}, "lattice_constants_A": {"r²SCAN+rVV10": [5.307, 5.08, 5.093], "PBEsol": [5.29, 5.068, 5.082], "LDA": [5.235, 5.034, 5.046], "HSE06": [5.32, 5.073, 5.088]}, "no_value": {"r²SCAN": "It relaxed to a structure nearer to the tetragonal phase. It ended 0.22 Å rms from the pure tetragonal phase, with 0 atoms over 0.7 Å from its sites, and 17% of the way to the monoclinic phase."}, "what_explains_them_in_r²SCAN+rVV10": {"volume_per_cation_site_A3": 34.33, "density_g_per_cm3": 6.053, "by_element": {"Ge": {"coordination": 5.2, "bond_A": 1.912, "bader_charge_e": 2.49, "mean_born_charge_e": 4.4, "shift_against_O_pm_per_MV_per_cm": 7.47, "shift_against_O_pm_per_percent_of_strain": 0.1}, "Zr": {"coordination": 6.4, "bond_A": 2.135, "bader_charge_e": 2.69, "mean_born_charge_e": 5.39, "shift_against_O_pm_per_MV_per_cm": 13.85, "shift_against_O_pm_per_percent_of_strain": -1.95}, "Ce": {"coordination": 6.6, "bond_A": 2.256, "bader_charge_e": 2.42, "mean_born_charge_e": 5.59, "shift_against_O_pm_per_MV_per_cm": 11.2, "shift_against_O_pm_per_percent_of_strain": -2.85}, "O": {"coordination": 3.1, "bond_A": 2.119, "bader_charge_e": -1.33, "mean_born_charge_e": -2.67}}, "largest_shear_stress_that_the_held_shape_leaves_GPa": 1.3, "anions'_mean_polar_shift_A": 0.217, "effective_polar_frequency_per_cm": 259, "ions'_part_of_the_permittivity_33": {"linear": 38.5, "between fields of ±1 MV/cm": 271.7}, "with_the_ions_clamped": {"e33_C_per_m2": 0.57, "C33_GPa": 430}, "ions'_part_of_e33_C_per_m2": {"linear": -3.36, "between strains of ±0.5%": -3.4}}}, "tetragonal (P4₂/nmc)": {"mean_static_permittivity": {"r²SCAN+rVV10": 31.6, "r²SCAN": 33.1, "PBEsol": 33.5, "LDA": 30.8, "HSE06": 32.0}, "static_permittivity's_principal_values": {"r²SCAN+rVV10": [29.5, 29.7, 35.5], "r²SCAN": [30.7, 31.0, 37.6], "PBEsol": [31.3, 31.5, 37.7], "LDA": [29.2, 29.4, 33.8], "HSE06": [30.1, 30.3, 35.8]}, "mean_optical_permittivity": {"r²SCAN+rVV10": 5.21, "r²SCAN": 5.19, "PBEsol": 5.71, "LDA": 5.68, "HSE06": 4.78}, "Hill_bulk_and_shear_moduli_GPa": {"r²SCAN+rVV10": [224, 67]}, "gap_eV": {"r²SCAN+rVV10": 2.6, "r²SCAN": 2.54, "PBEsol": 2.31, "LDA": 2.4, "HSE06": 4.2}, "lattice_constants_A": {"r²SCAN+rVV10": [5.135, 5.136, 5.103], "r²SCAN": [5.148, 5.15, 5.113], "PBEsol": [5.12, 5.121, 5.091], "LDA": [5.077, 5.078, 5.055], "HSE06": [5.127, 5.129, 5.095]}, "share_of_Hf_and_Zr_with_eight_bonds_of_those_that_vacancies_allow": {"r²SCAN+rVV10": 1.0, "r²SCAN": 1.0, "PBEsol": 1.0, "LDA": 1.0, "HSE06": 1.0}, "what_explains_them_in_r²SCAN+rVV10": {"volume_per_cation_site_A3": 33.65, "density_g_per_cm3": 6.175, "by_element": {"Ge": {"coordination": 4.0, "bond_A": 1.791, "bader_charge_e": 2.48, "mean_born_charge_e": 3.81, "shift_against_O_pm_per_MV_per_cm": 0.47}, "Zr": {"coordination": 6.9, "bond_A": 2.16, "bader_charge_e": 2.7, "mean_born_charge_e": 5.46, "shift_against_O_pm_per_MV_per_cm": 1.22}, "Ce": {"coordination": 7.8, "bond_A": 2.304, "bader_charge_e": 2.43, "mean_born_charge_e": 5.44, "shift_against_O_pm_per_MV_per_cm": 0.87}, "O": {"coordination": 3.2, "bond_A": 2.119, "bader_charge_e": -1.33, "mean_born_charge_e": -2.68}}, "largest_shear_stress_that_the_held_shape_leaves_GPa": 0.2, "anions'_mean_tetragonal_shift_along_a_b_c_A": [0.18, 0.18, 0.13], "effective_polar_frequency_per_cm": 264, "ions'_part_of_the_permittivity_33": {"linear": 30.2, "between fields of ±1 MV/cm": 30.2}}}, "monoclinic (P2₁/c)": {"not_found": "It distorted past our own limits for counting it as that phase. It ended 0.31 Å rms from the pure monoclinic phase, with 2 atoms over 0.7 Å from its sites, and 47% of the way to the tetragonal phase."}}, "changes": {"from": "ZrO2, stress-free", "the polar phase's mean static permittivity": {"r²SCAN+rVV10": 7.6, "PBEsol": 5.2, "LDA": 7.6, "HSE06": 9.4, "methods_agree_on_the_sign": "yes"}, "the polar phase's e33, in C/m²": {"r²SCAN+rVV10": -1.13, "PBEsol": -0.59, "LDA": -1.24, "HSE06": -0.94, "methods_agree_on_the_sign": "yes"}, "the polar phase's d33 with its plane clamped, in pm/V": {"r²SCAN+rVV10": -4.47, "PBEsol": -1.91, "LDA": -3.8, "HSE06": -9.2, "methods_agree_on_the_sign": "yes"}, "the tetragonal phase's mean static permittivity": {"r²SCAN+rVV10": -17.1, "r²SCAN": -23.7, "PBEsol": -18.0, "LDA": -9.4, "HSE06": -20.3, "methods_agree_on_the_sign": "yes"}}, "r²SCAN+rVV10_structure_of_the_polar_phase": {"cell_A": [[10.615, 0.0, 0.0], [0.0, 10.159, 0.0], [0.0, 0.0, 10.186]], "fractional_positions": {"Ge": "0.9710 0.0054 0.9881; 0.4774 0.5067 0.4942", "Zr": "0.9852 0.9883 0.5058; 0.0149 0.7660 0.7625; 0.0194 0.7589 0.2472; 0.9866 0.4884 0.0028; 0.9959 0.4969 0.4921; 0.0175 0.2583 0.7499; 0.0099 0.2477 0.2450; 0.7587 0.9911 0.7508; 0.7706 0.9929 0.2465; 0.7386 0.7563 0.0009; 0.7356 0.7559 0.4947; 0.7660 0.4943 0.2559; 0.7357 0.2604 0.0001; 0.7434 0.2521 0.5007; 0.4903 0.9942 0.0007; 0.4859 0.9851 0.5061; 0.5102 0.7558 0.7533; 0.5144 0.7535 0.2516; 0.4854 0.4944 0.0021; 0.5158 0.2570 0.7462; 0.2652 0.9960 0.7569; 0.2674 0.9863 0.2536; 0.2402 0.7551 0.0042; 0.2319 0.7578 0.5082; 0.2669 0.4964 0.7456; 0.2553 0.4906 0.2499; 0.2374 0.2528 0.9962; 0.2340 0.2488 0.4938", "Ce": "0.7646 0.4979 0.7423; 0.5077 0.2576 0.2561", "O": "0.8576 0.8650 0.8764; 0.8864 0.8521 0.6253; 0.8628 0.8539 0.3687; 0.9128 0.8774 0.1162; 0.9312 0.6049 0.8392; 0.8274 0.5935 0.5546; 0.9345 0.5906 0.3181; 0.8229 0.5976 0.0809; 0.8706 0.3509 0.8754; 0.9053 0.3599 0.6165; 0.8595 0.3554 0.3710; 0.8855 0.3572 0.1242; 0.9334 0.0901 0.8299; 0.8230 0.0906 0.5831; 0.9289 0.0921 0.3336; 0.8270 0.0946 0.0711; 0.6082 0.8930 0.8735; 0.6353 0.8771 0.6259; 0.6112 0.8905 0.3752; 0.6488 0.8872 0.1257; 0.6728 0.6638 0.8333; 0.5740 0.6296 0.5811; 0.6813 0.6595 0.3224; 0.5710 0.6556 0.0776; 0.6069 0.3857 0.8831; 0.6595 0.3562 0.6422; 0.6047 0.4049 0.4034; 0.6383 0.3960 0.1308; 0.6806 0.1522 0.8310; 0.5744 0.1409 0.5808; 0.6845 0.1528 0.3294; 0.5812 0.1506 0.0775; 0.3609 0.8608 0.8783; 0.3842 0.8582 0.6294; 0.3617 0.8480 0.3774; 0.4005 0.8650 0.1273; 0.4257 0.5976 0.8354; 0.3287 0.5984 0.5750; 0.4338 0.5874 0.3374; 0.3268 0.6026 0.0929; 0.3592 0.3567 0.8645; 0.4165 0.3818 0.6148; 0.3474 0.3626 0.3742; 0.3803 0.3645 0.1159; 0.4284 0.0969 0.8340; 0.3242 0.1003 0.5895; 0.4221 0.0879 0.3442; 0.3270 0.1005 0.0872; 0.0997 0.9010 0.9011; 0.1355 0.8931 0.6378; 0.1124 0.8878 0.3846; 0.1604 0.8651 0.1453; 0.1826 0.6641 0.8271; 0.0741 0.6518 0.5906; 0.1743 0.6446 0.3438; 0.0786 0.6428 0.0837; 0.1138 0.3977 0.8702; 0.1524 0.3853 0.6200; 0.1051 0.3812 0.3681; 0.1351 0.3774 0.1213; 0.1802 0.1589 0.8249; 0.0709 0.1508 0.5765; 0.1762 0.1490 0.3244; 0.0681 0.1324 0.0695"}}, "notes_on_the_results": {"doubts": ["In HSE06 the polar cell lies 30% of the way from the pure phase to the tetragonal phase, so its piezoelectric constants can be far from an undistorted one's.", "The polar phase's softest strain has a modulus of 39 GPa in r²SCAN+rVV10, 47 GPa in PBEsol, 53 GPa in LDA and 11 GPa in HSE06, so the constants d that involve it are uncertain.", "The polar phase's ions don't respond linearly to fields of ±1 MV/cm in r²SCAN+rVV10, so its linear values may hold only for much smaller ones."]}, "run_times": ["one phase's search with PET-MAD, and its r²SCAN+rVV10 relaxations in our DFT code, 6 runs (96 atoms): 224 to 982 s each on 8 vCPUs (AMD EPYC, Intel Xeon).", "r²SCAN+rVV10 relaxations and responses to fields and strains, for 2 phases, in our DFT code (96 atoms): 2,141 s on 16 vCPUs (AMD EPYC).", "the phases relaxed again in r²SCAN, in our DFT code, with steps from PET-MAD (96 atoms): 509 s on 8 vCPUs (Intel Xeon).", "r²SCAN relaxations and responses to fields and strains, for 1 phase, in our DFT code (96 atoms): 455 s on 16 vCPUs (AMD EPYC).", "the phases relaxed again in PBEsol, in our DFT code, with steps from PET-MAD (96 atoms): 227 s on 8 vCPUs (Intel Xeon).", "PBEsol relaxations and responses to fields and strains, for 2 phases, in our DFT code (96 atoms): 1,010 s on 16 vCPUs (AMD EPYC).", "the phases relaxed again in LDA, in our DFT code, with steps from PET-MAD (96 atoms): 157 s on 8 vCPUs (Intel Xeon).", "LDA relaxations and responses to fields and strains, for 2 phases, in our DFT code (96 atoms): 758 s on 16 vCPUs (AMD EPYC).", "HSE06 relaxations and responses to fields and strains, for 2 phases, in our DFT code (96 atoms): 322 s on one H100."]}